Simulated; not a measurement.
{"formula": "SrPt2GeSi", "space_group": "P4/nmm", "property": "optical response and colour of a metal", "method": {"name": "r²SCAN", "program": "dft", "known_error": "In our tests on 21 metals, its reflectance near 633 nm missed the measured one by 4 percentage points in the median, but by 19 to 28 in copper, TiN and AuAl₂, and in an earlier test by 38 in VN."}, "notes": ["The spectrum is that of independent particles, without local fields or spin–orbit coupling. The free electrons' damping isn't calculated, but taken as 0.1 eV. The transitions between bands are smeared by 0.1 eV, and their lifetimes, which would smooth peaks and dips, are left out.", "A reflectance is a flat surface's at normal incidence, and the colour is that of its mirror reflection in daylight. They and ε are means over polarisations. The film is free-standing and has that mean ε, and the sunlight is AM1.5G. The sphere is far smaller than the wavelength, and a value for a range is a mean over photon energy.", "The lowest plasmon is taken as the first energy at which ε₁ rises through zero with an ε₂ under 2, or under 5 if that zero is sharp. The strongest peak of energy loss can lie far higher. Over 8 eV ε₁ often grazes zero, so the plasmon can be many eV wide, and another zero could have counted. Its energy hasn't been tested against measurement."], "caution": "The crystal's structure or ground state is in some doubt; see the notes after the results.", "structure": {"origin_choice": 2, "cell": {"a": 4.32, "c": 10.191}, "sites": [["Sr", "2c", 0.25, 0.25, 0.2561], ["Pt", "2a", 0.75, 0.25, 0], ["Pt", "2c", 0.25, 0.25, 0.614], ["Ge", "2c", 0.25, 0.25, 0.8683], ["Si", "2b", 0.75, 0.25, 0.5]], "relaxed_in": "r²SCAN", "starting_structure": "a calculated one from the Open Quantum Materials Database"}, "values": {"unscreened_plasma_energy_of_free_electrons_eV": 4.83, "least_unscreened_plasma_energy_over_polarisations_eV": 2.08, "polarisation_of_plasmon_and_onset": "across c", "lowest_plasmon_eV": 15.27, "interband_onset_eV": null, "reflectance_percent": {"450 nm": 43, "550 nm": 61, "633 nm": 60, "650 nm": 61}, "permittivity_at_633_nm": {"ε1": -7.6, "ε2": 13}, "interband_ε2": {"0.5 eV": 54, "0.75 eV": 47, "1 eV": 31, "1.25 eV": 29, "1.5 eV": 20, "2 eV": 12, "3 eV": 7.8, "5 eV": 6.1}, "plasmonic_quality_−ε1/ε2_at_633_nm": 0.6, "colour_CIELAB": {"L*": 81, "a*": -3, "b*": 15, "C*": 15}, "sunlight_absorbed_by_an_opaque_piece_percent": 36, "daylight_through_a_10_nm_film_percent": 39, "width_of_hyperbolic_range_eV": 0.0, "absorption_of_a_small_sphere_in_water_um2_per_um3": {"400 to 700 nm": 29, "700 to 1350 nm": 5.4}, "mean_interband_ε2_from_800_to_2500_nm": 35}, "ground_state": {"method": "r²SCAN", "program": "dft", "energy_above_hull_meV_per_atom": 20, "magnetic_order": "none"}, "notes_on_the_results": {"notes": ["The free electrons' plasma energy is 4.83 eV (5.7 across c and 2.1 along c). The plasmon is given for light polarised across c, where the crystal conducts best. That polarisation's ε₁ first rises through zero at 2.62 eV, but with an ε₂ of 8.4 that is too damped to count as a plasmon. The lowest zero that is sharp, or has little loss, is the plasmon at 15.27 eV.", "For light polarised across c, the ε₂ of the transitions between bands is already over 1 at 0.3 eV, the lowest energy that is looked at, so no onset is given. A clear window, in which it stays under 1 just above the plasmon, is looked for only where the plasmon lies under 5 eV.", "At 633 nm, by axis, ε is −4.0 + 12i across c and −15 + 14i along c. Depending on the polarisation, it reflects 53% across c and 73% along c, a contrast of 20 points.", "The absorption of a small sphere of it in water has no strong, clear peak between 0.5 and 5 eV. The sphere's plasmon needs ε₁ near −3.5 and a small ε₂.", "From 6.08 eV to 6.99 eV, ε₁ is negative for one polarisation and positive for another, and that is the widest of several such stretches. But to count as hyperbolic it has to be larger in size than ε₂ in both, and no such range is 0.05 eV wide. Within that stretch it comes nearest at 6.68 eV, where ε is 0.89 + 6.0i across c and −0.54 + 5.5i along c.", "The remaining notes are on the crystal's structure and ground state.", "Another structure of this formula, one from OQMD in space group P4/nmm too but with its atoms arranged differently, lies 9 meV per atom below the crystal."]}, "run_times": {"this_property": ["r²SCAN single point with independent-particle optics (10 atoms, 294 k-points, 147-point k-mesh for the optics, 154 bands, k·p interpolation between the k-points): 89 s on 4 vCPUs (AMD EPYC)."]}}